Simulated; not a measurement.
{"formula": "AlPO4", "space_group": "R-3", "property": "effective masses", "method": {"name": "r²SCAN without spin–orbit coupling or phonons, as the bare bands' conductivity masses, averaged over each edge's carriers at 300 K", "program": "The DFT code and BoltzTraP2 26.3.1", "known_error": "We have no test on bands as narrow as its holes', whose masses depend strongly on the functional, and whose real carriers often hop as small polarons, while in our tests the electrons' masses of 12 semiconductors were 8% off HSE06's."}, "notes": ["A carrier's mass is the harmonic mean over directions.", "The distance to the next band is the least at one k-point, among the states within 0.1 eV of the edge.", "A density-of-states mass gives the effective density of states at 300 K, and can lie under the conductivity mass where a band isn't parabolic.", "Coordinates of k are in the reciprocal axes of the conventional cell.", "The remaining notes are on the crystal's structure and ground state.", "The gap in r²SCAN is typically 20 to 30% too narrow, by our tests."], "caution": "The crystal's structure or ground state is in some doubt; see the notes after the results.", "structure": {"cell": {"a": 20.885, "c": 5.011}, "sites": [["Al", "18f", 0.0493, 0.2479, 0.3056], ["P", "18f", 0.0505, 0.8049, 0.2091], ["O", "18f", 0.0095, 0.5847, 0.9859], ["O", "18f", 0.0119, 0.2037, 0.608], ["O", "18f", 0.0209, 0.7791, 0.9282], ["O", "18f", 0.1086, 0.5559, 0.8633]], "relaxed_in": "r²SCAN", "starting_structure": "a calculated one from the Materials Project"}, "values": {"electron_mass_mₑ": 0.62, "electron_masses_by_direction_mₑ": {"in the ab plane": 0.64, "along c": 0.58}, "electron_density_of_states_mass_mₑ": 0.61, "effective_density_of_conduction_states_at_300_K_per_cm3": 1.2e+19, "conduction_bottom_at": "Γ", "distance_to_the_next_conduction_band_eV": 1.23, "hole_mass_mₑ": 18, "hole_masses_by_direction_mₑ": {"in the ab plane": 27, "along c": 10}, "hole_density_of_states_mass_mₑ": 14, "effective_density_of_valence_states_at_300_K_per_cm3": 1.3e+21, "valence_top_at": "near k = (1, 0, 0.1)", "distance_to_the_next_valence_band_eV": 0.0}, "ground_state": {"method": "r²SCAN", "program": "dft", "energy_above_hull_meV_per_atom": 15, "magnetic_order": "none"}, "notes_on_the_results": {"notes": ["The remaining notes are on the crystal's structure and ground state.", "The crystal lies 15 meV per atom above another structure of this formula, a measured one (COD 9010367) in space group P3_121."]}, "run_times": {"this_property": ["r²SCAN single point with band energies, 5 runs (36 atoms, 20 k-points): from 14 s (bands at 22 k-points) to 52 s (bands at 320 k-points) on 16 vCPUs (AMD EPYC), summing to 2.7 min.", "r²SCAN single point with band energies (36 atoms, 20 k-points, bands at 1 k-point): 15 s on 4 vCPUs (AMD EPYC).", "BoltzTraP2, band interpolation and Boltzmann transport (36 atoms, 12 bands, 210 irreducible k-points): 4 s on 4 vCPUs (Intel Xeon).", "Together these used 45 vCPU-minutes."]}}